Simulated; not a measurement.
{"material": "amorphous Ti₅₁Nb₃₂Ta₁₇ oxide", "family": "optical oxide films and glasses", "design": {"base": "Ti", "second": "Ta", "second_percent": 17, "third": "Nb", "third_percent": 32, "fourth": null, "fourth_percent": 0}, "nominal_atomic_percent": {"Nb": 9.86, "O": 69.18, "Ta": 5.24, "Ti": 15.72}, "method": "The learned potential PET-MAD-S 1.6 cooled 6 melts of about 101 atoms (starting temperature 3200 to 3700 K) at 71 to 81 K/ps, with its pressure corrected to DFT's, to 45% of their starting temperature, and then to 300 K in a few ps. r²SCAN+rVV10 then relaxed each glass's atoms and volume at 0 K. Springs kept the hot anions from pairing. So fast a quench leaves more disorder than a real glass has, and the composition may really crystallise or unmix. VASP then calculated the cells in r²SCAN+rVV10 at one k-point, without spin. A cell counts as relaxed if no force is over 0.15 eV/Å. A learned potential proposes how the ions follow a strain or a field, and directions in which it slides are pinned. That can leave one cell's modulus a fifth too high. The moduli are Voigt's averages, an upper bound. Neighbours are counted within 1.32 times the cation's usual distance to its three nearest anions, and their means are over the cations. The mean bond length averages each kind of bond's median. The formation energy is from the elements' crystals and molecules, whose runs had their own cutoff and k-meshes, with no correction. The electrons' responses are plain r²SCAN's. The spectrum is of independent electrons on a finer mesh, with the empty bands raised by HSE06's shift. Tauc's line is fitted where α is 30,000 to 200,000 per cm, and no gap is given where it ends well below the cells' lowest transitions. The index is at 633 nm, from ε∞ in a finite field, with that spectrum's dispersion.", "check_against_measurements": {"summary": "Against measurements on dense films and bulk glasses of oxides and oxynitrides, this method's mean error, and its root-mean-square error in a change, were: density 1% low and 5% (45 cases); Young's modulus 18% low and 21% (29 cases); index 1% high and 3% (34 cases); dielectric constant κ 3% low and 37% (76 cases); Tauc gap 13% low and 23% (31 cases, and 1 with no value). Over amorphous materials of all sorts, they were 1% high and 2% for 50 bond lengths, and 1% high and 13% for 53 coordination numbers. No formation energy or thermal conductivity was compared.", "properties": {"density": {"bar": "met", "least_change_taken_as_resolved": "12%"}, "Young's modulus": {"bar": "missed, with an error in a change of 21% (23% among films), against a bar of 11% and 64% for predicting no change", "least_change_taken_as_resolved": "26%"}, "refractive index": {"bar": "missed, with an error in a change of 4.1% among films, against a bar of 3.5% and 19% for predicting no change", "least_change_taken_as_resolved": "7%"}, "dielectric constant κ": {"bar": "missed, with an error in a change of 37% (45% among films), against a bar of 15% and 90% for predicting no change", "least_change_taken_as_resolved": "57%"}, "Tauc gap": {"bar": "missed, with an error in a change of 23%, against a bar of 9% and 39% for predicting no change", "least_change_taken_as_resolved": "26%"}, "mean bond length": {"bar": "missed, with an error in a change of 2.7% among films, against a bar of 2% and 22% for predicting no change", "least_change_taken_as_resolved": "4%"}, "mean coordination number": {"bar": "missed, with an error in a change of 13% (15% among films), against a bar of 10% and 69% for predicting no change", "least_change_taken_as_resolved": "17%"}}}, "density_g_per_cm3": {"mean": 4.867, "standard_error": 0.065, "cells": 6}, "youngs_modulus_gpa": {"mean": 103.218, "standard_error": 3.385, "cells": 6}, "refractive_index": {"mean": 2.296, "standard_error": 0.018, "cells": 4}, "static_dielectric_constant": {"mean": 26.12, "standard_error": 1.286, "cells": 4}, "tauc_gap_ev": {"mean": 4.104, "standard_error": 0.062, "cells": 4}, "mean_coordination": {"mean": 5.642, "standard_error": 0.031, "cells": 6}, "mean_bond_length_angstrom": {"mean": 1.949, "standard_error": 0.002, "cells": 6}, "formation_energy_ev_per_atom": {"mean": -3.087, "standard_error": 0.004, "cells": 6}, "reuss_lower_bound_on_youngs_modulus_gpa": 95.212, "neighbours": {"Nb": {"O": {"number": 5.883, "median_distance_angstrom": 1.981}}, "O": {"Nb": {"number": 0.84, "median_distance_angstrom": 1.981}, "Ta": {"number": 0.44, "median_distance_angstrom": 1.979}, "Ti": {"number": 1.231, "median_distance_angstrom": 1.915}}, "Ta": {"O": {"number": 5.781, "median_distance_angstrom": 1.979}}, "Ti": {"O": {"number": 5.442, "median_distance_angstrom": 1.915}}}, "spectrum": {"note": "Near and below the gap it includes the defect states that so fast a quench leaves.", "photon_energy_ev": [3.1, 3.6, 4.1, 4.6, 5.1, 5.6, 6.1, 6.6, 7.1], "epsilon_2": [0.0, 0.0, 0.049, 1.126, 4.276, 6.309, 6.639, 6.174, 5.722]}, "notes_on_the_results": {"remarks": ["HSE06's highest filled and lowest empty levels at Γ, which may be a defect's, lie 4.22, 4.23, 4.06, 4.17 eV apart in the cells. It puts the six levels on each side of the gap 1.13 eV further apart, on average, than r²SCAN does.", "Tauc's line is fitted to the cells' mean r²SCAN spectrum of independent electrons, raised by that much, where α is 30,000 to 200,000 cm⁻¹. α first reaches 10,000 cm⁻¹ at 4.20 eV and 100,000 cm⁻¹ at 4.65 eV.", "The cells' own indices are 2.252, 2.296, 2.340, 2.296, and those cells' mean density is 4.859 g/cm³."]}, "run_times": ["melt and quench on the learned potential PET-MAD-S 1.6 (with VASP's single points, to correct its pressure), 5 runs (97 to 104 atoms): 7,329 to 8,169 s each on 4 vCPUs (AMD EPYC).", "r²SCAN+rVV10 relaxation in VASP, 6 runs (97 to 104 atoms): 628 to 4,035 s each on 16 vCPUs (AMD EPYC, Intel Xeon).", "r²SCAN response to a field in VASP, 4 runs (97 to 104 atoms): 1,615 to 4,540 s each on 16 vCPUs (AMD EPYC, Intel Xeon).", "r²SCAN+rVV10 force constants in VASP, 4 runs (97 to 104 atoms): 649 to 1,058 s each on 16 vCPUs (AMD EPYC, Intel Xeon).", "r²SCAN+rVV10 elastic constants in VASP, 6 runs (97 to 104 atoms): 1,114 to 1,843 s each on 16 vCPUs (AMD EPYC, Intel Xeon).", "HSE06 levels in VASP, 4 runs (97 to 104 atoms): 209 to 495 s each on 16 vCPUs (AMD EPYC).", "r²SCAN optical spectrum in VASP, 4 runs (97 to 104 atoms): 534 to 1,322 s each on 16 vCPUs (AMD EPYC, Intel Xeon).", "melt and quench on the learned potential PET-MAD-S 1.6 (97 atoms): 7,587 s on 4 vCPUs (AMD EPYC).", "r²SCAN response to a field in VASP (again, by damped steps, as the Born charges had missed their sum rule) (97 atoms): 2,931 s on 16 vCPUs (Intel Xeon)."]}